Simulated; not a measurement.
{"series": "The ions of IrBrₙ, in the gas", "what_changes": "the number of Br ligands, n", "about": "These values are gathered from the members' own records, and the series may have further members that aren't given here. A pair of members is compared in the methods that have both. The methods disagree on it if two put it in opposite orders, each by more than any stated margin, and it's otherwise too close to tell if one is within that margin. Signs are counted likewise. A percentage is null where the mean size is within the margin. Agreement between methods doesn't show that they're right.", "quantities": [{"quantity": "the vertical ionisation energy, in eV", "methods_and_checks": ["Single points in PySCF, in a triple-zeta basis with diffuse functions (quadruple zeta for CCSD(T)), on ωB97X-D3(BJ) structures, with a shared spin–orbit shift and, unless the value is vertical, zero-point energy. A member may never have been made. The check that follows covers only the members that are marked as within it. On 24 measured vertical ionisation energies of transition metals' compounds (d⁰ and d¹⁰ halides and oxides, metallocenes and two carbonyls), ωB97M-V is off by a mean of 0.22 eV (2.3%), which passes the limit of 5% that was set beforehand, as do its trends."], "members": [{"member": "IrBr", "ωB97M-V": 8.92, "PBE0-D3(BJ)": 8.79, "r²SCAN-D4": 8.85, "B2GP-PLYP-D3(BJ)": 8.88, "CCSD(T)": 8.75}, {"member": "IrBr2", "ωB97M-V": 9.79, "PBE0-D3(BJ)": 9.44, "r²SCAN-D4": 9.38, "B2GP-PLYP-D3(BJ)": 9.51, "CCSD(T)": 9.65}, {"member": "IrBr3", "ωB97M-V": 9.36, "PBE0-D3(BJ)": 9.08, "r²SCAN-D4": 8.86, "B2GP-PLYP-D3(BJ)": 8.98, "CCSD(T)": 9.18}, {"member": "IrBr4", "note": "The methods disagree on the spin of IrBr4: the quartet is lower in r²SCAN-D4, by up to 0.08 eV. The relaxed IrBr4 is taken as the doublet in every method. In ωB97M-V, IrBr4⁺ at the neutral's structure is a mixture of spins (⟨S²⟩ is 0.22, against 0.00 for a pure singlet), and no energy is corrected for that.", "ωB97M-V": 9.19, "PBE0-D3(BJ)": 8.91, "r²SCAN-D4": 8.65, "B2GP-PLYP-D3(BJ)": 8.7, "CCSD(T)": 8.9}], "agreement": {"margin": 0.05, "all methods": {"on_each_member's_sign": {"agree": 4, "disagree": 0}, "on_each_pair's_order": {"agree": 4, "disagree": 1, "too_close_to_tell": 1}}, "PBE0-D3(BJ) against ωB97M-V": {"on_each_member's_sign": {"agree": 4, "disagree": 0}, "on_each_pair's_order": {"agree": 6, "disagree": 0}, "mean_difference": -0.26, "mean_absolute_difference_as_percent_of_the_mean_size": 2.8, "mean_absolute_difference_in_changes_between_members_as_percent_of_their_mean_size": 23.7}, "r²SCAN-D4 against ωB97M-V": {"on_each_member's_sign": {"agree": 4, "disagree": 0}, "on_each_pair's_order": {"agree": 4, "disagree": 1, "too_close_to_tell": 1}, "mean_difference": -0.38, "mean_absolute_difference_as_percent_of_the_mean_size": 4.1, "mean_absolute_difference_in_changes_between_members_as_percent_of_their_mean_size": 54.0}, "B2GP-PLYP-D3(BJ) against ωB97M-V": {"on_each_member's_sign": {"agree": 4, "disagree": 0}, "on_each_pair's_order": {"agree": 5, "disagree": 1}, "mean_difference": -0.297, "mean_absolute_difference_as_percent_of_the_mean_size": 3.2, "mean_absolute_difference_in_changes_between_members_as_percent_of_their_mean_size": 52.2}, "CCSD(T) against ωB97M-V": {"on_each_member's_sign": {"agree": 4, "disagree": 0}, "on_each_pair's_order": {"agree": 6, "disagree": 0}, "mean_difference": -0.195, "mean_absolute_difference_as_percent_of_the_mean_size": 2.1, "mean_absolute_difference_in_changes_between_members_as_percent_of_their_mean_size": 16.5}}}, {"quantity": "the adiabatic ionisation energy, in eV", "methods_and_checks": ["Single points in PySCF, in a triple-zeta basis with diffuse functions (quadruple zeta for CCSD(T)), on ωB97X-D3(BJ) structures, with a shared spin–orbit shift and, unless the value is vertical, zero-point energy. A member may never have been made. Each ion has the lowest form that any start reached. Other isomers weren't searched for, and may lie lower. The check that follows covers only the members that are marked as within it. On 23 measured adiabatic ionisation energies of transition metals' compounds (small oxides, carbonyls, Cp compounds and three monofluorides), ωB97M-V is off by a mean of 0.22 eV (2.9%), which passes the limit of 5% that was set beforehand, as do its trends."], "members": [{"member": "IrBr", "ωB97M-V": 8.9, "PBE0-D3(BJ)": 8.8, "r²SCAN-D4": 8.78, "B2GP-PLYP-D3(BJ)": 8.84, "CCSD(T)": 8.81}, {"member": "IrBr2", "note": "The triplet of IrBr2⁺ lies too close to its quintet to be sure of its spin.", "ωB97M-V": 9.76, "PBE0-D3(BJ)": 9.44, "r²SCAN-D4": 9.38, "B2GP-PLYP-D3(BJ)": 9.51, "CCSD(T)": 9.66}, {"member": "IrBr3", "note": "The methods disagree on the spin of IrBr3⁺: the doublet is lower in B2GP-PLYP-D3(BJ), by up to 0.03 eV. The relaxed IrBr3⁺ is taken as the quartet in every method.", "ωB97M-V": 9.28, "PBE0-D3(BJ)": 9.0, "r²SCAN-D4": 8.81, "B2GP-PLYP-D3(BJ)": 8.9, "CCSD(T)": 9.14}, {"member": "IrBr4", "note": "The methods disagree on the spin of IrBr4: the quartet is lower in r²SCAN-D4, by up to 0.08 eV. The relaxed IrBr4 is taken as the doublet in every method.", "ωB97M-V": 8.9, "PBE0-D3(BJ)": 8.65, "r²SCAN-D4": 8.45, "B2GP-PLYP-D3(BJ)": 8.47, "CCSD(T)": 8.7}], "agreement": {"margin": 0.05, "all methods": {"on_each_member's_sign": {"agree": 4, "disagree": 0}, "on_each_pair's_order": {"agree": 4, "disagree": 0, "too_close_to_tell": 2}}, "PBE0-D3(BJ) against ωB97M-V": {"on_each_member's_sign": {"agree": 4, "disagree": 0}, "on_each_pair's_order": {"agree": 5, "disagree": 0, "too_close_to_tell": 1}, "mean_difference": -0.237, "mean_absolute_difference_as_percent_of_the_mean_size": 2.6, "mean_absolute_difference_in_changes_between_members_as_percent_of_their_mean_size": 23.3}, "r²SCAN-D4 against ωB97M-V": {"on_each_member's_sign": {"agree": 4, "disagree": 0}, "on_each_pair's_order": {"agree": 4, "disagree": 0, "too_close_to_tell": 2}, "mean_difference": -0.355, "mean_absolute_difference_as_percent_of_the_mean_size": 3.9, "mean_absolute_difference_in_changes_between_members_as_percent_of_their_mean_size": 37.8}, "B2GP-PLYP-D3(BJ) against ωB97M-V": {"on_each_member's_sign": {"agree": 4, "disagree": 0}, "on_each_pair's_order": {"agree": 5, "disagree": 0, "too_close_to_tell": 1}, "mean_difference": -0.28, "mean_absolute_difference_as_percent_of_the_mean_size": 3.0, "mean_absolute_difference_in_changes_between_members_as_percent_of_their_mean_size": 41.9}, "CCSD(T) against ωB97M-V": {"on_each_member's_sign": {"agree": 4, "disagree": 0}, "on_each_pair's_order": {"agree": 5, "disagree": 0, "too_close_to_tell": 1}, "mean_difference": -0.132, "mean_absolute_difference_as_percent_of_the_mean_size": 1.4, "mean_absolute_difference_in_changes_between_members_as_percent_of_their_mean_size": 12.5}}}, {"quantity": "the adiabatic electron affinity, in eV", "methods_and_checks": ["Single points in PySCF, in a triple-zeta basis with diffuse functions (quadruple zeta for CCSD(T)), on ωB97X-D3(BJ) structures, with a shared spin–orbit shift and, unless the value is vertical, zero-point energy. A member may never have been made. Each ion has the lowest form that any start reached. Other isomers weren't searched for, and may lie lower. The check that follows covers only the members that are marked as within it. On 36 measured adiabatic electron affinities of transition metals' compounds (mostly oxides and carbonyls, with only two halides), ωB97M-V is off by a mean of 0.20 eV (9.8%), which passes the limit of 12% that was set beforehand, as do its trends."], "members": [{"member": "IrBr", "note": "The spin–orbit shift, which is only rough for a transition metal's ions, is 0.11 eV for this value. The doublet of IrBr⁻ lies too close to its quartet to be sure of its spin.", "ωB97M-V": 1.83, "PBE0-D3(BJ)": 1.92, "r²SCAN-D4": 2.03, "B2GP-PLYP-D3(BJ)": 1.94, "CCSD(T)": 2.05}, {"member": "IrBr2", "ωB97M-V": 3.18, "PBE0-D3(BJ)": 3.03, "r²SCAN-D4": 2.96, "B2GP-PLYP-D3(BJ)": 3.16, "CCSD(T)": 3.17}, {"member": "IrBr3", "note": "The quartet of IrBr3⁻ lies too close to its doublet to be sure of its spin.", "ωB97M-V": 3.56, "PBE0-D3(BJ)": 3.26, "r²SCAN-D4": 3.08, "B2GP-PLYP-D3(BJ)": 3.3, "CCSD(T)": 3.44}, {"member": "IrBr4", "note": "The methods disagree on the spin of IrBr4: the quartet is lower in r²SCAN-D4, by up to 0.08 eV. The relaxed IrBr4 is taken as the doublet in every method.", "ωB97M-V": 4.58, "PBE0-D3(BJ)": 4.25, "r²SCAN-D4": 4.09, "B2GP-PLYP-D3(BJ)": 4.12, "CCSD(T)": 4.44}], "agreement": {"margin": 0.05, "all methods": {"on_each_member's_sign": {"agree": 4, "disagree": 0}, "on_each_pair's_order": {"agree": 6, "disagree": 0}}, "PBE0-D3(BJ) against ωB97M-V": {"on_each_member's_sign": {"agree": 4, "disagree": 0}, "on_each_pair's_order": {"agree": 6, "disagree": 0}, "mean_difference": -0.173, "mean_absolute_difference_as_percent_of_the_mean_size": 6.6, "mean_absolute_difference_in_changes_between_members_as_percent_of_their_mean_size": 16.3}, "r²SCAN-D4 against ωB97M-V": {"on_each_member's_sign": {"agree": 4, "disagree": 0}, "on_each_pair's_order": {"agree": 6, "disagree": 0}, "mean_difference": -0.248, "mean_absolute_difference_as_percent_of_the_mean_size": 10.6, "mean_absolute_difference_in_changes_between_members_as_percent_of_their_mean_size": 27.0}, "B2GP-PLYP-D3(BJ) against ωB97M-V": {"on_each_member's_sign": {"agree": 4, "disagree": 0}, "on_each_pair's_order": {"agree": 6, "disagree": 0}, "mean_difference": -0.158, "mean_absolute_difference_as_percent_of_the_mean_size": 6.5, "mean_absolute_difference_in_changes_between_members_as_percent_of_their_mean_size": 22.6}, "CCSD(T) against ωB97M-V": {"on_each_member's_sign": {"agree": 4, "disagree": 0}, "on_each_pair's_order": {"agree": 6, "disagree": 0}, "mean_difference": -0.0125, "mean_absolute_difference_as_percent_of_the_mean_size": 3.7, "mean_absolute_difference_in_changes_between_members_as_percent_of_their_mean_size": 13.8}}}, {"quantity": "the peak of the total cross section for ionisation by electrons, in Å²", "methods_and_checks": ["The binary-encounter-Bethe (BEB) model, on PySCF's Hartree–Fock orbitals with its threshold moved to DFT's ionisation energy, or on G₀W₀'s levels from ωB97X-D3(BJ). Both have core potentials beyond Ne. On 1 measured peak cross section of a transition metal's compound, BEB on Hartree–Fock's levels is off by 0.30 Å² (2.0%), but that is too few to judge."], "members": [{"member": "IrBr", "BEB on Hartree–Fock's levels": 10.4, "BEB on G₀W₀'s levels": 11.9}, {"member": "IrBr2", "BEB on Hartree–Fock's levels": 12.4, "BEB on G₀W₀'s levels": 14.5}, {"member": "IrBr3", "BEB on Hartree–Fock's levels": 15.9, "BEB on G₀W₀'s levels": 19.1}, {"member": "IrBr4", "note": "The methods disagree on the spin of IrBr4: the quartet is lower in r²SCAN-D4, by up to 0.08 eV. The relaxed IrBr4 is taken as the doublet in every method.", "BEB on Hartree–Fock's levels": 19.3, "BEB on G₀W₀'s levels": 23.3}], "agreement": {"BEB on G₀W₀'s levels against BEB on Hartree–Fock's levels": {"on_each_member's_sign": {"agree": 4, "disagree": 0}, "on_each_pair's_order": {"agree": 6, "disagree": 0}, "mean_difference": 2.7, "mean_absolute_difference_as_percent_of_the_mean_size": 18.6, "mean_absolute_difference_in_changes_between_members_as_percent_of_their_mean_size": 28.5}}}, {"quantity": "the mean static electronic polarisability, in Å³", "methods_and_checks": ["ωB97M-V without its VV10 term, in PySCF, with all electrons in x2c-TZVPPall and diffuse functions. The polarisability is the electronic part alone, from the dipole in small static fields. The check that follows covers only the members that are marked as within it. On 16 measured polarisabilities (of hydrides, halides, three metallocenes and OsO4), ωB97M-V is off by a mean of 0.31 Å³ (3.6%), which passes the limit of 6% that was set beforehand, as do its trends."], "members": [{"member": "IrBr", "ωB97M-V": 9.34}, {"member": "IrBr2", "ωB97M-V": 13.0}, {"member": "IrBr3", "ωB97M-V": 16.9}, {"member": "IrBr4", "note": "The methods disagree on the spin of IrBr4: the quartet is lower in r²SCAN-D4, by up to 0.08 eV. The relaxed IrBr4 is taken as the doublet in every method.", "ωB97M-V": 20.9}]}]}